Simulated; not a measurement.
{"formula": "FeGeOSe", "space_group": "P2_12_12_1", "property": "refractive index and optical absorption", "method": {"name": "r²SCAN by independent particles, moved to HSE06's gap, without excitons, local fields, phonons or spin–orbit coupling", "program": "dft", "known_error": "We have no test on magnets, and in our tests on 54 other crystals with direct gaps over 1.2 eV, it missed the refractive index measured below the gap by 3% on average."}, "notes": ["The onsets share the error of HSE06's gap. In our tests on 44 magnetic insulators of 3d metals, HSE06 missed the measured gap, mostly an edge of absorption, by 0.7 eV on average, and was usually too wide.", "Coordinates of k are in the reciprocal axes of the conventional cell.", "The remaining notes are on the crystal's structure and ground state.", "r²SCAN can choose the wrong magnetic order, or give one to a crystal that really has none."], "caution": "Some of these results are doubtful; see the notes after them.", "structure": {"cell": {"a": 6.095, "b": 4.765, "c": 9.823}, "sites": [["Fe", "4a", 0.0723, 0.1856, 0.434], ["Ge", "4a", -0.003, 0.2497, 0.9019], ["O", "4a", 0.1254, 0.9238, 0.9611], ["Se", "4a", 0.22, 0.5266, 0.241]], "relaxed_in": "r²SCAN", "starting_structure": "a calculated one from the Open Quantum Materials Database"}, "values": {"refractive_index_at_long_wavelengths": 2.98, "electronic_permittivity": 8.9, "refractive_index_at_589_nm": 3.62, "refractive_index_at_589_nm_by_polarisation": {"along a": 3.65, "along b": 3.41, "along c": 3.8}, "birefringence_at_long_wavelengths": 0.199, "birefringence_at_589_nm": 0.387, "abbe_number": null, "onset_of_direct_absorption_at_1_per_μm_eV": 1.81, "onset_above_band_gap_eV": 0.06, "onset_of_direct_absorption_at_10_per_μm_eV": 2.2, "direct_absorption_at_589_nm_per_μm": 6.1, "efficiency_of_an_ideal_solar_cell_0.5_μm_thick_by_direct_absorption_percent": 26.0}, "ground_state": {"method": "r²SCAN", "program": "dft", "energy_above_hull_meV_per_atom": 190, "magnetic_order": "antiferromagnetic"}, "notes_on_the_results": {"notes": ["Every transition is moved up by 0.89 eV, which makes the least direct gap 1.76 eV, as in HSE06. That is also its band gap, to within 0.02 eV.", "The transition across r²SCAN's least direct gap, at a point near k = (0.09, 0, 0), is weak: its Kane energy 2|p|²/m is 0.12 eV, as a mean over polarisations (0.00 along a, 0.17 along b and 0.20 along c). The first transition at that point whose mean Kane energy is 1 eV or more lies 2.83 eV higher.", "Some polarisation reaches 1 per μm at 1.77 eV, and at 1.86 eV all of them do, a spread of 0.09 eV. By axis, it is first reached at 1.86 eV along a, 1.77 eV along b and 1.79 eV along c.", "Up to 9 eV, the mean ε₂, smoothed by 0.1 eV, has peaks of 11 at 3.9 eV and 8.9 at 5.3 eV.", "Light of 589 nm lies above the direct gap, so the index there is the real part of a complex one, which we haven't tested and which can change fast with the wavelength. The mean index rises by 0.0382 from 656 to 486 nm, for an Abbe number of 68.9, which doesn't count, since the crystal absorbs at or near those wavelengths.", "Sunlight (AM1.5G) offers 21.1 mA/cm² above the band gap of 1.75 eV, of which a film 500 nm thick on a mirror, with no reflection at its front, absorbs 19.5. With only the radiative loss of a perfect absorber with that gap, a film's efficiency would be 26.0%. That is as uncertain as the absorption near the edge.", "The shift exceeds the gap that it corrects, so the strength of the absorption near the edge is uncertain. Where that absorption is strong, the index is uncertain too, even at long wavelengths. In a magnet one shift for all transitions is crude, and those within an ion's own shell, which colour many such crystals, are missing.", "The remaining notes are on the crystal's structure and ground state.", "The crystal's relaxation moved far from the starting structure.", "Without a U, the gap in r²SCAN of a compound with moments on an open d shell can be several times too narrow."]}, "run_times": {"this_property": ["HSE06 single point with band energies (16 atoms, 32 k-points, bands at 5 k-points, spin-polarised): 2.4 min on 16 vCPUs (Intel Xeon).", "r²SCAN single point with independent-particle optics (16 atoms, 140 k-points, 70-point k-mesh for the optics, 181 bands, k·p interpolation between the k-points, spin-polarised): 2.1 min on 16 vCPUs (Intel Xeon).", "r²SCAN single point with independent-particle optics (16 atoms, 140 k-points, 1 k-point for the optics, 43 empty bands, spin-polarised): 2.8 min on 16 vCPUs (Intel Xeon).", "Together these used 2.0 vCPU-hours."]}}